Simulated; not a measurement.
{"formula": "Sb2Se3", "space_group": "Pnma", "property": "the elastic constants, and the bulk, shear and Young's moduli, in a hybrid", "method": {"name": "small strains in a hybrid, starting from the crystal as relaxed in HSEsol", "program": "dft", "run_in": "HSEsol", "as_run": ["The DFT code strained the relaxed crystal in HSEsol. Its stresses are corrected for a coarse k-mesh by runs of r²SCAN."], "by_quantity": ["bulk modulus: HSEsol, Hill's mean"], "in_general": "The crystal is strained slightly along each independent direction, in the hybrid that relaxed it and its own magnetic order. Each cell's atoms are relaxed on a coarse k-mesh, and r²SCAN's change of stress on a fine one corrects for that, except in a magnetic or correlated insulator, or where a strain nearly closes r²SCAN's gap. The moduli are Hill's means at 0 K. The DFT code relaxes the crystal and each strained cell's atoms, and gives the stresses. Our own scripts combine them and fit the constants."}, "notes": ["The DFT code strained the relaxed crystal in HSEsol. Its stresses are corrected for a coarse k-mesh by runs of r²SCAN."], "structure": {"cell": {"a": 11.945, "b": 3.947, "c": 11.514}, "sites": [["Sb", "4c", 0.0324, 0.25, 0.1722], ["Sb", "4c", 0.3547, 0.25, 0.9635], ["Se", "4c", 0.0514, 0.25, 0.6284], ["Se", "4c", 0.2103, 0.25, 0.3079], ["Se", "4c", 0.3711, 0.25, 0.5545]], "relaxed_in": "HSEsol", "starting_structure": "a measured one from the Crystallography Open Database"}, "values": {"bulk_modulus_in_GPa": 26, "shear_modulus_in_GPa": 14, "Young's_modulus_in_GPa": 36}, "notes_on_the_results": {"notes": ["Elastic constants in GPa (atoms relaxed under strains of about 1%, x along a and y in the plane of a and b): C₁₁ = 27.4, C₁₂ = 13.9, C₁₃ = 14.6, C₂₂ = 85.8, C₂₃ = 21.8, C₃₃ = 44.1, C₄₄ = 23.5, C₅₅ = 15.3, C₆₆ = 7.0.", "A polycrystal, by Hill's mean: bulk modulus 25.7 GPa, shear modulus 14.4 GPa, Young's modulus 36.5 GPa, Poisson's ratio 0.26.", "Held at the hybrid's lattice and not its own, and with its atoms relaxed, r²SCAN gives a bulk modulus of 32.4 GPa and a shear modulus of 15.5 GPa."]}, "run_times": {"this_calculation": ["r²SCAN relaxation in a fixed cell for the elastic constants, 7 runs (20 atoms, 40 k-points): from 51 s (6 steps) to 2.0 min (8 steps) on 16 vCPUs (AMD EPYC), summing to 9.2 min.", "HSEsol relaxation in a fixed cell for the elastic constants, 6 runs (20 atoms, 6 k-points): from 6.0 min (6 steps) to 24 min (7 steps) on 16 vCPUs, summing to 91 min.", "r²SCAN single point for the elastic constants, 12 runs (20 atoms): from 8 s (6 k-points) to 27 s (40 k-points) on 4 vCPUs (AMD EPYC), summing to 3.3 min.", "Together these used 27 vCPU-hours."]}}